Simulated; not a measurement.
{"formula": "ZnCoAl4O8", "space_group": "F-43m", "property": "electric field gradients and quadrupole couplings", "method": {"name": "r²SCAN+U (U = 2.3 eV on Co)", "program": "dft", "known_error": "In our tests on 74 crystals, none a known magnet or with a U, 83 quadrupole couplings lay typically 10% from the measured ones, but small ones can be far off, and in four salts with nearly degenerate d orbitals Fe's Mössbauer splittings were mostly 1.6 to 3 times too large."}, "notes": ["The gradients are for atoms at rest. Vzz is the tensor's principal value of largest size. A coupling is the size of eQVzz/h, for the isotope's tabulated quadrupole moment Q (Stone, IAEA, INDC(NDS)-0833, 2021). A site's number counts its element's sites in the structure's order.", "The gradients are those of the magnetic state, whose order, uneven filling of the orbitals or slight distortion can give a site a gradient or an asymmetry that the structure's symmetry forbids. Where it makes a site's atoms differ, the largest is given. An NQR line leaves out the hyperfine field of that order, which would split it.", "The remaining notes are on the crystal's structure and ground state.", "In our tests on oxides, the gap in r²SCAN with a U missed measured ones by 0.5 eV on average, and was about as often too wide as too narrow.", "r²SCAN+U can choose the wrong magnetic order, or give one to a crystal that really has none."], "caution": "The crystal's structure or ground state is in some doubt; see the notes after the results.", "values": {"sites": {"Zn": {"Vzz_1e21_V_per_m2": 0.0}, "Co": {"Vzz_1e21_V_per_m2": 0.009, "asymmetry": 0.0, "isotope": "59Co", "quadrupole_coupling_size_MHz": 0.091, "highest_NQR_line_MHz": 0.02}, "Al": {"Vzz_1e21_V_per_m2": -0.93, "asymmetry": 0.0, "Vzz_axis": "along ⟨111⟩", "isotope": "27Al", "quadrupole_coupling_size_MHz": 3.28, "highest_NQR_line_MHz": 0.984}, "O1": {"Vzz_1e21_V_per_m2": 0.82, "asymmetry": 0.0, "isotope": "17O", "quadrupole_coupling_size_MHz": 0.508, "highest_NQR_line_MHz": 0.152}, "O2": {"Vzz_1e21_V_per_m2": 1.6, "asymmetry": 0.0, "isotope": "17O", "quadrupole_coupling_size_MHz": 0.988, "highest_NQR_line_MHz": 0.296}}}, "structure": {"cell": {"a": 8.093}, "sites": [["Zn", "4a", 0, 0, 0], ["Co", "4c", 0.25, 0.25, 0.25], ["Al", "16e", 0.6249, 0.6249, 0.6249], ["O", "16e", 0.3896, 0.3896, 0.3896], ["O", "16e", 0.8608, 0.8608, 0.8608]], "relaxed_in": "r²SCAN+U (U = 2.3 eV on Co)", "starting_structure": "a calculated one, made by putting other elements into a structure from the Materials Project or the Crystallography Open Database and relaxing it with the learned potential PET-OMat"}, "ground_state": {"method": "r²SCAN+U", "program": "dft", "energy_above_hull_meV_per_atom": 1, "magnetic_order": "antiferromagnetic"}, "notes_on_the_results": {"notes": ["Among the atoms of Al, Vzz lies along 4 different directions.", "By Löwdin's projections, Al's p orbital along the axis of Vzz holds 0.42 electrons, and the two across it 0.43 each on average. These counts move charge from anions to cations, so they compare only between sites with like neighbours, and to about 0.03 electron. In our tests an imbalance of under 0.2 electron followed the gradient poorly.", "The remaining notes are on the crystal's structure and ground state.", "The electrons with a U may settle in several states, and this is the lowest that a search found in this cell."]}, "run_times": {"this_property": ["r²SCAN+U single point with electric field gradients (28 atoms, 216 k-points, spin-polarised): 25 s on 16 vCPUs (AMD EPYC).", "r²SCAN+U single point (28 atoms, 216 k-points, spin-polarised): 43 s on 16 vCPUs (AMD EPYC).", "Together these used 18 vCPU-minutes."]}}